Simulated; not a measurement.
{"formula": "ScTi", "space_group": "Pbcm", "property": "altermagnetism and spin splitting", "method": {"name": "r²SCAN", "program": "dft", "known_error": "Its classing of a given order agreed with a second analysis for all 137 antiferromagnets in our tests, so it is as sure as the calculated order and structure."}, "notes": ["In the calculated order, spins are opposed in half of the Ti–Ti pairs at 2.78 Å and in all at 3.04 Å. The real crystal's pattern can be another.", "The remaining notes are on the crystal's structure and ground state.", "r²SCAN can give a metal moments that are too large, or that the real one lacks, and can choose the wrong order."], "structure": {"cell": {"a": 7.242, "b": 4.931, "c": 4.812}, "sites": [["Sc", "4d", 0.1646, 0.0177, 0.25], ["Ti", "4d", 0.4129, 0.5616, 0.25]], "relaxed_in": "r²SCAN", "starting_structure": "a calculated one from the Open Quantum Materials Database"}, "values": {"is_altermagnet": false, "largest_spin_moment_within_a_sphere_μB": 0.63, "best_other_order_less_best_altermagnet_meV_per_magnetic_atom": -12}, "ground_state": {"method": "r²SCAN", "program": "dft", "energy_above_hull_meV_per_atom": 46, "magnetic_order": "antiferromagnetic"}, "notes_on_the_results": {"notes": ["It isn't an altermagnet, since an inversion takes one spin's atoms to the other's, which makes the two spins' bands the same at every k-point. Of the orders that were searched, the best altermagnet lies 12 meV per Ti higher. That compares the best order of each sort on the structure and k-points of the search's rougher runs, and so leaves out what each gains by relaxing. The two oppose about the same shares of the near pairs of spins, so a list of orders by those shares may show them as one."]}}